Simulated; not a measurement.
{"formula": "AgNiAuF6", "space_group": "P-31c", "property": "Bader charges", "method": {"name": "r²SCAN+U (U = 2.4 eV on Ni), with Bader's analysis of the density", "program": "our DFT code", "known_error": "In our tests on over 100 crystals, our DFT code's and VASP's mean charges of an element differed by 0.01 e in the median, and by about 0.3 e at most, in perchlorates, where our DFT code's match a calculation with all the electrons."}, "notes": ["A Bader charge is not an oxidation state: in a salt it's usually smaller, and in an alloy it also counts how the atoms share the space.", "Our own script averages the atoms' charges, and gives any maximum of the density on a bond between two like atoms of a non-metal or metalloid to those atoms.", "The values leave out spin–orbit coupling.", "The remaining notes are on the crystal's structure and ground state.", "r²SCAN+U can choose the wrong magnetic order, or give one to a crystal that really has none."], "caution": "The crystal's structure or ground state is in some doubt; see the notes after the results.", "structure": {"cell": {"a": 5.483, "c": 9.838}, "sites": [["Ag", "2b", 0, 0, 0], ["Ni", "2c", "1/3", "2/3", 0.25], ["Au", "2d", "2/3", "1/3", 0.25], ["F", "12i", 0.0188, 0.3633, 0.1394]], "relaxed_in": "r²SCAN+U (U = 2.4 eV on Ni)", "starting_structure": "a calculated one from the Alexandria database"}, "values": {"mean_charges_e": {"Ag": 0.96, "Ni": 1.49, "Au": 1.5, "F": -0.66}, "mean_basin_volumes_Å3": {"Ag": 18.7, "Ni": 8.9, "Au": 16.3, "F": 14.0}}, "ground_state": {"method": "r²SCAN+U", "program": "our DFT code", "energy_above_hull_meV_per_atom": 162, "magnetic_order": "antiferromagnetic"}, "notes_on_the_results": {"notes": ["The remaining notes are on the crystal's structure and ground state.", "The crystal has moments on Au, which has no U, and in our tests on such compounds the gap in r²SCAN+U was typically a third of HSE06's."]}, "run_times": {"this_property": ["Our DFT code, r²SCAN+U single point with Bader charges (18 atoms, 196 k-points, spin-polarised): 45 s on 16 vCPUs (AMD EPYC)."]}}